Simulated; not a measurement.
{"formula": "RbGeVI6", "space_group": "P312", "property": "effective masses", "method": {"name": "r²SCAN+U+rVV10 without spin–orbit coupling or phonons, as the bare bands' conductivity masses, averaged over each edge's carriers at 300 K", "program": "The DFT code and BoltzTraP2 26.3.1"}, "notes": ["A carrier's mass is the harmonic mean over directions.", "The distance to the next band is the least at one k-point, among the states within 0.1 eV of the edge.", "The masses are averaged over magnetic domains.", "A density-of-states mass is that of one band with both spins which would hold as many carriers.", "Spin–orbit coupling on its heavy atoms can change the masses markedly.", "The moments are held in their order, which a real crystal may have lost at 300 K. Another order, even of nearly the same energy, can halve or double a heavy mass.", "These masses can depend strongly on the U, and with the same U two codes differed by a quarter in one of our tests. Real carriers in such a crystal may hop as small polarons, which are left out.", "Coordinates of k are in the reciprocal axes of the conventional cell.", "The remaining notes are on the crystal's structure and ground state.", "In our tests on five chlorides and bromides, the gap in r²SCAN with a U was up to 1.5 eV too narrow.", "With spin–orbit coupling a gap in r²SCAN+U+rVV10 is usually too narrow, so it needn't be nearer the real one than the gap without.", "r²SCAN+U+rVV10 can choose the wrong magnetic order, or give one to a crystal that really has none."], "caution": "Some of these results are doubtful; see the notes after them.", "structure": {"cell": {"a": 7.433, "c": 7.862}, "sites": [["Rb", "1a", 0, 0, 0], ["Ge", "1d", "1/3", "2/3", 0.5], ["V", "1f", "2/3", "1/3", 0.5], ["I", "6l", 0.3758, 0.0183, 0.2923]], "relaxed_in": "r²SCAN+U+rVV10 (U = 1 eV on V)", "starting_structure": "a calculated one from the Alexandria database"}, "values": {"electron_mass_mₑ": 10, "electron_masses_by_direction_mₑ": {"in the ab plane": 7.8, "along c": 23}, "electron_density_of_states_mass_mₑ": 8.1, "effective_density_of_conduction_states_at_300_K_per_cm3": 5.8e+20, "conduction_bottom_at": "near k = (0.27, −0.13, 0.43)", "distance_to_the_next_conduction_band_of_its_spin_eV": 1.21, "distance_to_the_conduction_bottom_of_the_other_spin_eV": 1.58, "hole_mass_mₑ": 2.2, "hole_masses_by_direction_mₑ": {"in the ab plane": 1.6, "along c": 6.4}, "hole_density_of_states_mass_mₑ": 2.1, "effective_density_of_valence_states_at_300_K_per_cm3": 7.8e+19, "valence_top_at": "near k = (0.27, −0.13, 0.43)", "distance_to_the_next_valence_band_of_its_spin_eV": 0.54, "distance_to_the_valence_top_of_the_other_spin_eV": 0.23}, "ground_state": {"method": "r²SCAN+U+rVV10", "program": "dft", "energy_above_hull_meV_per_atom": 80, "magnetic_order": "ferromagnetic", "kind_of_order_is_decided_in_this_method": false}, "notes_on_the_results": {"notes": ["HSE06 puts the conduction bottom at K, so the electrons' masses may differ from these.", "HSE06 puts the valence top near k = (0.67, −0.33, 0.33), so the holes' masses may differ from these.", "The gap of these bands, 0.45 eV, is well under HSE06's, 1.34, but HSE06 can overstate the gaps of such compounds, so either may be the nearer.", "The real crystal may be a metal, without these band edges.", "The remaining notes are on the crystal's structure and ground state.", "The magnetic order is undecided, since the lowest states are too close to rank with confidence."], "on_the_method": {"known_error": "We have no test on magnets or on bands as narrow as its electrons', whose masses depend strongly on the functional and the U, and whose real carriers often hop as small polarons."}}, "run_times": {"this_property": ["r²SCAN+U+rVV10 single point with band energies, 6 runs (9 atoms, 108 k-points, spin-polarised): from 34 s (bands at 273 k-points) to 2.9 min (bands at 320 k-points) on 16 vCPUs, summing to 9.4 min.", "BoltzTraP2, band interpolation and Boltzmann transport (9 atoms, 3 bands, 564 irreducible k-points): 6 s on 4 vCPUs (AMD EPYC).", "Together these used 2.5 vCPU-hours."]}}